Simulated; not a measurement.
{"formula": "RbLiRuF6", "space_group": "P312", "property": "magnetic ground state among collinear orders", "method": {"name": "r²SCAN", "program": "dft", "known_error": "On insulators without a U in our tests, it told rightly whether a magnet has a net moment or is an antiferromagnet in 124 of 135, missed measured ordered moments by 0.4 μB on average, and gave an order to 9 of 22 that really have none. Its competing phases and elements may have used any of our builds. Put on one zero, their energies agreed within 0.13 meV per atom in nine of ten, but about one magnetic run in fifty ended in another state."}, "notes": ["The moments are spins alone, and a site's is that within a sphere whose radius is about 0.4 of its atom's shortest bond. That holds only a third to three quarters of a 4d or 5d ion's spin."], "caution": "Some of these results are doubtful; see the notes after them.", "structure": {"cell": {"a": 5.264, "c": 6.126}, "sites": [["Rb", "1a", 0, 0, 0], ["Li", "1d", "1/3", "2/3", 0.5], ["Ru", "1f", "2/3", "1/3", 0.5], ["F", "6l", 0.3761, 0.0145, 0.6737]], "relaxed_in": "r²SCAN", "starting_structure": "a calculated one from the Alexandria database"}, "values": {"magnetic_order": "ferromagnetic", "kind_of_order_is_decided_in_this_method": false, "net_moment_μB_per_formula_unit": 2.0, "magnetisation_T": 0.16, "site_moments_μB": {"Ru": 1.2, "F": 0.06}, "list_of_orders": [{"order": "spins opposed in none of the Ru–Ru pairs at 5.26 Å and all at 6.13 Å", "energy_meV_per_magnetic_atom": 0.0}, {"order": "parallel spins", "energy_meV_per_magnetic_atom": 0}, {"order": "spins opposed in 2/3 of the Ru–Ru pairs at 5.26 Å and none at 6.13 Å", "energy_meV_per_magnetic_atom": 0.1}, {"order": "spins opposed in 2/3 of the Ru–Ru pairs at 5.26 Å and all at 6.13 Å", "energy_meV_per_magnetic_atom": 0.1}]}, "ground_state": {"method": "r²SCAN", "program": "dft", "energy_above_hull_meV_per_atom": 28}, "notes_on_the_results": {"notes": ["By their coarse meshes of k-points, the list's energies can be several meV off.", "The lowest orders that were compared lie within 1 meV per magnetic atom of each other, so in this method the crystal would order only below about 10 K, if at all, unless other pairs of spins couple more strongly.", "The magnetic order is undecided, since the lowest states are too close to rank with confidence. One of them has opposed spins and no net moment, and the values are for another.", "This is the lowest state found from five collinear starts. The list's distances and energies, per Ru, are from rougher runs with fewer k-points, on the structure relaxed from parallel spins. With the full k-points, and relaxed only where that promised a gain, the best other state lies within 0.1 meV per Ru of it. The list leaves out the state without moments, which lies at +1094.", "Without a U, the gap in r²SCAN of a compound with moments on an open d shell can be several times too narrow.", "The ground state leaves out spin–orbit coupling, which is strong on Ru, and can change or remove the moments, and with them the order and any gap."]}}